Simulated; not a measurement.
{"formula": "RbCdInCl6", "space_group": "P312", "property": "spin–orbit splittings at the band edges", "method": {"name": "r²SCAN with spin–orbit coupling", "program": "dft", "known_error": "In our tests on 11 semiconductors with no atom heavier than tellurium, r²SCAN's split-off energies were typically 5% under the measured ones (in Carrier and Wei, arXiv:cond-mat/0403409), while its gaps are usually too narrow, and its spin splittings have had only one test against measurement (Sakano et al., arXiv:1205.3005)."}, "notes": ["The bands, and so the gap, were made self-consistent with spin–orbit coupling, with no atom moved.", "Coordinates of k are in the reciprocal axes of the conventional cell.", "The remaining notes are on the crystal's structure and ground state.", "The gap of a halide in r²SCAN+rVV10 is typically 25 to 35% too narrow, by our tests."], "values": {"r²SCAN_gap_without_the_coupling_eV": 4.29, "r²SCAN_gap_with_the_coupling_eV": 4.27, "valence_top_at": "near k = (0, 0, 0.25)", "conduction_bottom_at": "Γ", "valence_spin_splitting_meV": 23, "conduction_spin_splitting_meV": 0, "conduction_spin_splitting_coefficient_α_eV_Å": "under 0.05"}, "structure": {"cell": {"a": 6.677, "c": 7.128}, "sites": [["Rb", "1a", 0, 0, 0], ["Cd", "1d", "1/3", "2/3", 0.5], ["In", "1f", "2/3", "1/3", 0.5], ["Cl", "6l", 0.3749, 0.0111, 0.7067]], "relaxed_in": "r²SCAN+rVV10", "starting_structure": "a calculated one from the Alexandria database"}, "ground_state": {"method": "r²SCAN+rVV10", "program": "dft", "energy_above_hull_meV_per_atom": 15, "magnetic_order": "none"}, "notes_on_the_results": {"notes": ["Without the coupling, neither edge is a threefold level that lies clear of the other bands, so no split-off energy is given.", "Spins at the valence edge: the band's two branches lie 23 meV apart, with their spins along [0 0 1]. The edge is a valley away from the k-points at which time reversal makes them meet, so it has no linear coefficient. Of such points the band comes nearest to the edge at A, 11 meV lower, near which its branches part by 2αk, with α of 0.08 eV Å along [0 0 1] and next to nothing across it.", "Spins at the conduction edge: the band's two branches lie within 1 meV of each other. Near Γ they have no splitting that is linear in k, or one with a coefficient under 0.05 eV Å."]}, "run_times": {"this_property": ["r²SCAN single point, 2 runs (9 atoms): 9 s (150 k-points) and 13 s (4×4×4 k-mesh) on 4 vCPUs.", "r²SCAN single point with band energies, 2 runs (9 atoms, 4×4×4 k-mesh): 9 s (bands at 21 k-points) and 25 s (bands at 35 k-points) on 4 vCPUs.", "r²SCAN+SOC single point with band energies (9 atoms, 4×4×4 k-mesh, with a search for the band edges over many further k-points): 22 s on 16 vCPUs (Intel Xeon).", "Together these used 9.6 vCPU-minutes."]}}